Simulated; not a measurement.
{"formula": "Ge2TeSe", "space_group": "R3m", "property": "point defect", "of": {"defect": "F on Se's site"}, "method": {"name": "HSE06 supercell at one k-point, with the atoms held where r²SCAN+rVV10 left them after a search in PBEsol, and corrected for its size", "program": "VASP 6.6.1, with our DFT code for the band gap and the permittivities, our DFT code for the step to the valence-band top, and pydefect 0.10.1 for the correction", "known_error": "Twenty donors' levels were 0.13 eV from measured ones on average, but the eight deeper than 0.1 eV were 0.3 off and the worst 1.2. Any check of this hybrid's levels against measurement, here or in the notes, used r²SCAN's step from the supercell's highest filled level to the valence-band top. None was repeated with the hybrid's own step, which is used here. That step is calculated in our DFT code, and is taken to be the same in VASP. At its one k-point the perfect supercell has relaxed to a structure that differs by 0.08 Å (root mean square) from the crystal's own cell. The band edges are that cell's, and the supercell's may differ, so the levels' places in the gap are less sure."}, "notes": ["Charges from +1 to −1 were calculated, in a supercell of 48 atoms whose images lie 11.4 Å apart. There, at one mean-value k-point, away from Γ, VASP relaxed twelve defect structures with PBEsol, and then, with r²SCAN+rVV10, the best at each charge that the defect held. A relaxation stops, often at its first step in the second functional, once it is predicted to gain under 4 meV more in the first or 8 meV in the second, and that gain is counted. One that runs out of steps may have up to 50 meV left. The size correction (after Kumagai and Oba) uses a static permittivity of 16 to 26 by axis.", "Only the nearest neighbours are listed, so longer bonds may be left out.", "The remaining notes are on the crystal's structure and ground state.", "With spin–orbit coupling a gap in r²SCAN+rVV10 is usually too narrow, so it needn't be nearer the real one than the gap without."], "caution": "Some of these results are doubtful; see the notes after them.", "structure": {"cell": {"a": 3.941, "c": 23.933}, "sites": [["Ge", "3a", 0, 0, 0], ["Ge", "3a", 0, 0, 0.17], ["Te", "3a", 0, 0, 0.5681], ["Se", "3a", 0, 0, 0.3864]], "relaxed_in": "r²SCAN+rVV10", "starting_structure": "a calculated one from the Alexandria database"}, "values": {"host_band_gap_eV": 0.45, "stable_charges": [1, 0, -1], "transition_levels": [{"charges": "+1/0", "above_valence_band_eV": 0.17, "below_conduction_band_eV": 0.28}, {"charges": "0/-1", "above_valence_band_eV": 0.23, "below_conduction_band_eV": 0.22}]}, "ground_state": {"method": "r²SCAN+rVV10", "program": "our DFT code", "energy_above_hull_meV_per_atom": 85, "magnetic_order": "none"}, "notes_on_the_results": {"notes": ["VASP then ran HSE06 on three of the defect's structures and on the perfect cell, with the atoms held. Those are the states that were stable in r²SCAN or might become so, and the hybrid hasn't tested any other charge. The valence-band top is the perfect cell's highest level, moved by HSE06's own step from its k-point to the true top, and the gap of 0.5 eV is HSE06's by our DFT code. These values leave out spin–orbit coupling, which narrows the ground state's gap by 0.14 eV. The step from the perfect cell's highest filled level to the valence-band top is 0.51 eV, by two HSE06 runs in our DFT code on r²SCAN+rVV10's structures: the perfect supercell at its one k-point, and the crystal's own cell on a k-mesh. Having only one k-point shifts that level, usually downwards through the exact exchange, and counting the step from it cancels that error.", "As the Fermi level rises through the gap, the defect's charge goes from +1 to 0, then −1. (+1/0) lies 0.17 eV above the valence-band top and 0.28 eV below the conduction-band bottom. (0/−1) lies 0.23 eV above the valence-band top and 0.22 eV below the conduction-band bottom.", "Counting from the valence-band top, the study from r²SCAN+rVV10's energies, in the same gap, has (+1/0) at 0.04 eV; (0/−1) at 0.18 eV.", "At a charge of +1, it has 2 Ge at 2.09 Å, where Se had 3 Ge at 2.61 Å (of which 1 Ge is now 3.46 Å away), and lies 0.8 Å off the site. At a charge of 0, with one unpaired electron and 66% of the atoms' spin on three Ge, it has 2 Ge at 1.86 to 2.79 Å, where Se had 3 Ge at 2.61 Å (of which 1 Ge is now 3.03 Å away), and lies 0.9 Å off the site, and one Ge atom has moved 1.1 Å off its site. At a charge of −1, it has 1 Ge at 1.85 Å, where Se had 3 Ge at 2.61 Å (of which 2 Ge are now 2.83 to 3.02 Å away), and lies 1.0 Å off the site, and one Ge atom has moved 1.0 Å off its site.", "The charge 0 is stable by only 0.03 eV, which is within this method's error, so it may not be stable at all.", "The remaining notes are on the crystal's structure and ground state.", "Another structure of this formula, one from the Materials Project in space group R-3m, whose strongest bonds, judged by their lengths, form a three-dimensional network, lies 11 meV per atom below the crystal.", "In r²SCAN+rVV10, a gap as narrow as this crystal's is often half the real one, or less."]}, "run_times": {"this_property": ["Our DFT code, r²SCAN single point, 2 runs (4 atoms): 5 s (100 k-points) and 7 s (432 k-points) on 4 vCPUs (AMD EPYC).", "Our DFT code, r²SCAN single point with band energies, 6 runs (4 atoms, 256 k-points): from 6 s (bands at 23 k-points) to 10 s (bands at 152 k-points) on 4 vCPUs (AMD EPYC), summing to 45 s.", "Our DFT code, HSE06 single point with band energies (4 atoms, 196 k-points, bands at 6 k-points): 80 s on 16 vCPUs (AMD EPYC).", "Our DFT code, r²SCAN DFPT Γ-point phonons, permittivity and Born charges with their ground state (4 atoms, 256 k-points, 864-point k-mesh for the density and further k-points of its own for the field's response): 37 s on 16 vCPUs (AMD EPYC).", "pydefect, finite-size charge corrections, 13 runs: 2 to 3 s each on 4 vCPUs (AMD EPYC), summing to 35 s.", "Our DFT code, HSE06 single point of the perfect supercell for the step to the valence-band top (48 atoms, 1 k-point): 30 s on 16 vCPUs (Intel Xeon).", "Our DFT code, HSE06 single point with band edges for the step to the valence-band top (4 atoms, 256 k-points): 14 s on 16 vCPUs (Intel Xeon).", "Its runs, timed or not, include those on the perfect crystal, and the semilocal search for the defect's structures."]}}